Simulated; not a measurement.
{"formula": "AuSb2P", "space_group": "Cm", "property": "orbital make-up of the electronic states", "method": {"name": "r²SCAN, with Löwdin's projections of the states", "program": "our DFT code", "known_error": "In our tests on 61 crystals, our DFT code and VASP agreed within 0.05 eV on a centre and 1 point on a share nine times in ten, but another choice of orbitals often changes a share by 10 to 60% of itself, and typically moves a centre by 0.1 eV, or by 0.3 for an early metal's d and 0.7 for a metal's p."}, "notes": ["Our DFT code projects the states on free atoms' orbitals, made orthogonal by Löwdin's method, and our own script averages over energy, so counts and shares are approximate.", "A shell's centre is the mean energy of the middle 80% of its filled states, over all its element's atoms, and its marks are the means around their 10% and 90% points. Its count includes its share of the bonds, so a formally empty shell has one too.", "Energies are from the Fermi level, and states are counted down to −12 eV, or −17 for Sb 5s, Sb 5p and P 3p. A shell may have gaps between its marks, so its centre is a mean and needn't be a level. Weight in a distant band can pull a mark far out, and the centre too.", "Densities of states are of both spins, and are converged to about 5%, except beside narrow peaks and in dips. Those at the Fermi level are averaged over about 0.1 eV, so beside a steep edge they take in its tail.", "The rest of the states lies in shells that aren't named, such as most elements' outer s, or in no orbital, as between the atoms. Most metals' empty p shells aren't projected on, so their neighbours' counts and shares take in part of that weight.", "These states are calculated without spin–orbit coupling, which would split Au 5d and Sb 5p."], "structure": {"cell": {"a": 11.898, "b": 3.811, "c": 4.343, "beta": 109.94}, "sites": [["Au", "2a", 0, 0, 0], ["Sb", "2a", 0.2469, 0, 0.1842], ["Sb", "2a", 0.5154, 0, 0.5165], ["P", "2a", 0.7747, 0, 0.8176]], "relaxed_in": "r²SCAN", "starting_structure": "a calculated one from the Alexandria database"}, "values": {"filled_shells": {"Au 5d": {"electrons_per_atom": 9.6, "centre_eV": -5.08, "lower_mark_eV": -6.2, "upper_mark_eV": -3.5}, "Sb 5s": {"electrons_per_atom": 1.8, "centre_eV": -9.27, "lower_mark_eV": -12.5, "upper_mark_eV": -3.2}, "Sb 5p": {"electrons_per_atom": 3.1, "centre_eV": -3.67, "lower_mark_eV": -8.3, "upper_mark_eV": -0.8}, "P 3p": {"electrons_per_atom": 3.6, "centre_eV": -3.78, "lower_mark_eV": -8.2, "upper_mark_eV": -1.3}}, "states_at_the_fermi_level_per_eV_per_atom": 0.31, "mean_states_per_eV_per_atom_in_ranges_from_the_fermi_level": {"−1.5 to 0 eV": 0.37, "−0.3 to 0 eV": 0.32, "0 to 0.3 eV": 0.31, "0 to 1.5 eV": 0.41}, "shares_at_the_fermi_level_percent": {"Sb 5p": 58, "P 3p": 15, "Au 5d": 10, "Sb 5s": 6, "the rest": 11}, "states_at_the_fermi_level_per_eV_per_atom_of_its_element": {"Au 5d": 0.12, "Sb 5s": 0.039, "Sb 5p": 0.36, "P 3p": 0.18}}, "ground_state": {"method": "r²SCAN", "program": "our DFT code", "energy_above_hull_meV_per_atom": 118, "magnetic_order": "none"}, "notes_on_the_results": {"notes": ["Within 1.5 eV of the Fermi level the density of states, per eV and atom and averaged over about 0.1 eV, is highest (0.57) at +1.40 eV. Within 1.5 eV of the Fermi level it is lowest (0.30) at +0.05 eV."]}, "run_times": {"this_property": ["Our DFT code, r²SCAN single point with density of states (4 atoms, 900 k-points, 5,184-point k-mesh for the density of states): 59 s on 16 vCPUs (Intel Xeon)."]}}